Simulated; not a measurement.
{"series": "Loss of acac from M(acac) as a radical, in the gas", "what_changes": "the central atom, M", "about": "These values are gathered from the members' own records, and the series may have further members that aren't given here. A pair of members is compared in the methods that have both. The methods disagree on it if two put it in opposite orders, each by more than any stated margin, and it's otherwise too close to tell if one is within that margin. Signs are counted likewise. A percentage is null where the mean size is within the margin. Agreement between methods doesn't show that they're right.", "quantities": [{"quantity": "the reaction's enthalpy at 298 K, in kJ/mol", "methods_and_checks": [{"for": ["Li(acac)", "Ga(acac)", "In(acac)"], "about": "Single points, in Gaussian bases, on PBE0-D3(BJ) structures, with shared vibrational and spin–orbit terms. CCSD(T) is in a triple-zeta basis, with MP2's correction to quadruple zeta. A member may never have been made. The check that follows covers only the members that are marked as within it. On 36 measured main-group bond enthalpies (nearly all to H, halogens or alkyls, and none of them to Ga or In), ωB97M-V is off by a mean of 10 kJ/mol (3.1%), and passes the marks that were set beforehand."}, {"for": ["Cu(acac)", "Ag(acac)"], "about": "Single points, in Gaussian bases, on PBE0-D3(BJ) structures, with shared vibrational and spin–orbit terms. CCSD(T) is in a triple-zeta basis, with MP2's correction to quadruple zeta. A member may never have been made. The check that follows covers only the members that are marked as within it. On 30 measured transition metals' bond enthalpies (nearly all to F, Cl or methyl, and none of them to Zr or Hf), ωB97M-V is off by a mean of 18 kJ/mol (4.8%), and passes the marks that were set beforehand."}], "members": [{"member": "Li(acac)", "ωB97M-V": 485.2, "PBE0-D3(BJ)": 467.8, "r²SCAN-D4": 470.2, "ωB97M(2)": 477.9, "CCSD(T)": 481.1}, {"member": "Cu(acac)", "note": "The DFT code warned of Cu in CCSD(T) (reference not lowest), so that method's value is less sure.", "ωB97M-V": 333.5, "PBE0-D3(BJ)": 316.8, "r²SCAN-D4": 342.8, "ωB97M(2)": 350.6, "CCSD(T)": 353.7}, {"member": "Ag(acac)", "ωB97M-V": 245.4, "PBE0-D3(BJ)": 219.8, "r²SCAN-D4": 228.4, "ωB97M(2)": 240.6, "CCSD(T)": 233.9}, {"member": "Ga(acac)", "ωB97M-V": 415.2, "PBE0-D3(BJ)": 411.3, "r²SCAN-D4": 418.6, "ωB97M(2)": 423.2, "CCSD(T)": 414.1}, {"member": "In(acac)", "note": "In has a degenerate ground state, whose spin–orbit lowering (about 19 kJ/mol to first order) is treated only roughly, and may be missed in part or wholly. Every method shares that error.", "ωB97M-V": 372.4, "PBE0-D3(BJ)": 366.9, "r²SCAN-D4": 374.9, "ωB97M(2)": 379.2, "CCSD(T)": 371.7}], "agreement": {"margin": 4.0, "all methods": {"on_each_member's_sign": {"agree": 5, "disagree": 0}, "on_each_pair's_order": {"agree": 10, "disagree": 0}}, "PBE0-D3(BJ) against ωB97M-V": {"on_each_member's_sign": {"agree": 5, "disagree": 0}, "on_each_pair's_order": {"agree": 10, "disagree": 0}, "mean_difference": -13.8, "mean_absolute_difference_as_percent_of_the_mean_size": 3.7, "mean_absolute_difference_in_changes_between_members_as_percent_of_their_mean_size": 9.9}, "r²SCAN-D4 against ωB97M-V": {"on_each_member's_sign": {"agree": 5, "disagree": 0}, "on_each_pair's_order": {"agree": 10, "disagree": 0}, "mean_difference": -3.36, "mean_absolute_difference_as_percent_of_the_mean_size": 2.5, "mean_absolute_difference_in_changes_between_members_as_percent_of_their_mean_size": 12.6}, "ωB97M(2) against ωB97M-V": {"on_each_member's_sign": {"agree": 5, "disagree": 0}, "on_each_pair's_order": {"agree": 10, "disagree": 0}, "mean_difference": 3.96, "mean_absolute_difference_as_percent_of_the_mean_size": 2.4, "mean_absolute_difference_in_changes_between_members_as_percent_of_their_mean_size": 11.0}, "CCSD(T) against ωB97M-V": {"on_each_member's_sign": {"agree": 5, "disagree": 0}, "on_each_pair's_order": {"agree": 10, "disagree": 0}, "mean_difference": 0.56, "mean_absolute_difference_as_percent_of_the_mean_size": 2.0, "mean_absolute_difference_in_changes_between_members_as_percent_of_their_mean_size": 11.9}}}]}